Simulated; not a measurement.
{"series": "B–N pairs in conductors", "what_changes": "the host", "about": "These values are gathered from the members' own records, and the series may have further members that aren't given here. A pair of members is compared in the methods that have both. The methods disagree on it if two put it in opposite orders, each by more than any stated margin, and it's otherwise too close to tell if one is within that margin. Signs are counted likewise. A percentage is null where the mean size is within the margin. Agreement between methods doesn't show that they're right.", "quantities": [{"quantity": "the greatest binding energy among the forms calculated, positive where the two attract, in eV", "methods_and_checks": [{"for": ["Al, with B (between the sites) and N (between the sites)"], "about": "Plane-wave PAW DFT in VASP 6.6.1, at 0 K and with no zero-point energy, in one periodic supercell of the ideal crystal. The learned potential PET-MAD proposed starts, and r²SCAN relaxed them. PBEsol and RPBE are single points on those structures, scaled to each one's own volume, and might themselves prefer others. r²SCAN is corrected to a denser k-mesh, on which the other two ran self-consistently. All three share r²SCAN's correction for elastic images. Against five measured pairs of substitutional metals in Cu and Ag, r²SCAN's mean error is 0.03 eV (29%), and it missed our mark on their differences, so close members may be out of order. It binds six measured pairs with interstitial guests in Nb and Ta 8 to 80% too weakly, which met our mark for two interstitials, and missed it for an interstitial with a substitutional guest. Compounds haven't been checked. In three tests in Al and Cu, a larger cell moved r²SCAN's values by 0.001 to 0.08 eV (2 to 60%)."}, {"for": ["Cu, with B (between the sites) and N (between the sites)", "Mo, with B (between the sites) and N (between the sites)", "Ru, with B (between the sites) and N (between the sites)"], "about": "Plane-wave PAW DFT in VASP 6.6.1, at 0 K and with no zero-point energy, in one periodic supercell of the ideal crystal. The learned potential PET-MAD proposed starts, and r²SCAN relaxed them. PBEsol and RPBE are single points on those structures, scaled to each one's own volume, and might themselves prefer others. All three share r²SCAN's corrections for a denser k-mesh and for elastic images. Against five measured pairs of substitutional metals in Cu and Ag, r²SCAN's mean error is 0.03 eV (29%), and it missed our mark on their differences, so close members may be out of order. It binds six measured pairs with interstitial guests in Nb and Ta 8 to 80% too weakly, which met our mark for two interstitials, and missed it for an interstitial with a substitutional guest. Compounds haven't been checked. In three tests in Al and Cu, a larger cell moved r²SCAN's values by 0.001 to 0.08 eV (2 to 60%)."}], "members": [{"member": "Al, with B (between the sites) and N (between the sites)", "note": "r²SCAN's are 3.27 Å apart.", "r²SCAN": 0.278, "PBEsol": 0.221, "RPBE": 0.222}, {"member": "Cu, with B (between the sites) and N (between the sites)", "note": "r²SCAN's are 1.37 Å apart. Its own record lists doubts.", "r²SCAN": 0.331, "PBEsol": 0.271, "RPBE": 0.547}, {"member": "Mo, with B (between the sites) and N (between the sites)", "note": "r²SCAN's are 3.66 Å apart. Its own record lists doubts.", "r²SCAN": 0.429, "PBEsol": 0.418, "RPBE": 0.392}, {"member": "Ru, with B (between the sites) and N (between the sites)", "note": "r²SCAN's are 4.30 Å apart. Its own record lists doubts.", "r²SCAN": 0.029, "PBEsol": 0.024, "RPBE": 0.039}], "agreement": {"margin": 0.02, "all methods": {"on_each_member's_sign": {"agree": 4, "disagree": 0}, "on_each_pair's_order": {"agree": 5, "disagree": 1}}, "PBEsol against r²SCAN": {"on_each_member's_sign": {"agree": 4, "disagree": 0}, "on_each_pair's_order": {"agree": 6, "disagree": 0}, "mean_difference": -0.0333, "mean_absolute_difference_as_percent_of_the_mean_size": 12.5, "mean_absolute_difference_in_changes_between_members_as_percent_of_their_mean_size": 16.8}, "RPBE against r²SCAN": {"on_each_member's_sign": {"agree": 4, "disagree": 0}, "on_each_pair's_order": {"agree": 5, "disagree": 1}, "mean_difference": 0.0333, "mean_absolute_difference_as_percent_of_the_mean_size": 29.9, "mean_absolute_difference_in_changes_between_members_as_percent_of_their_mean_size": 68.9}}}, {"quantity": "the binding energy of the closest form calculated (r²SCAN's lowest of any within 0.15 Å of the least distance), positive where the two attract, in eV", "methods_and_checks": [{"for": ["Al, with B (between the sites) and N (between the sites)"], "about": "Plane-wave PAW DFT in VASP 6.6.1, at 0 K and with no zero-point energy, in one periodic supercell of the ideal crystal. The learned potential PET-MAD proposed starts, and r²SCAN relaxed them. PBEsol and RPBE are single points on those structures, scaled to each one's own volume, and might themselves prefer others. r²SCAN is corrected to a denser k-mesh, on which the other two ran self-consistently. All three share r²SCAN's correction for elastic images. Against five measured pairs of substitutional metals in Cu and Ag, r²SCAN's mean error is 0.03 eV (29%), and it missed our mark on their differences, so close members may be out of order. It binds six measured pairs with interstitial guests in Nb and Ta 8 to 80% too weakly, which met our mark for two interstitials, and missed it for an interstitial with a substitutional guest. Compounds haven't been checked. In three tests in Al and Cu, a larger cell moved r²SCAN's values by 0.001 to 0.08 eV (2 to 60%)."}, {"for": ["Cu, with B (between the sites) and N (between the sites)", "Mo, with B (between the sites) and N (between the sites)", "Ru, with B (between the sites) and N (between the sites)"], "about": "Plane-wave PAW DFT in VASP 6.6.1, at 0 K and with no zero-point energy, in one periodic supercell of the ideal crystal. The learned potential PET-MAD proposed starts, and r²SCAN relaxed them. PBEsol and RPBE are single points on those structures, scaled to each one's own volume, and might themselves prefer others. All three share r²SCAN's corrections for a denser k-mesh and for elastic images. Against five measured pairs of substitutional metals in Cu and Ag, r²SCAN's mean error is 0.03 eV (29%), and it missed our mark on their differences, so close members may be out of order. It binds six measured pairs with interstitial guests in Nb and Ta 8 to 80% too weakly, which met our mark for two interstitials, and missed it for an interstitial with a substitutional guest. Compounds haven't been checked. In three tests in Al and Cu, a larger cell moved r²SCAN's values by 0.001 to 0.08 eV (2 to 60%)."}], "members": [{"member": "Al, with B (between the sites) and N (between the sites)", "note": "r²SCAN's are 1.52 Å apart.", "r²SCAN": -0.409, "PBEsol": -0.327, "RPBE": -0.435}, {"member": "Cu, with B (between the sites) and N (between the sites)", "note": "r²SCAN's are 1.37 Å apart. Its own record lists doubts.", "r²SCAN": 0.331, "PBEsol": 0.271, "RPBE": 0.547}, {"member": "Mo, with B (between the sites) and N (between the sites)", "note": "r²SCAN's are 1.56 Å apart. Its own record lists doubts.", "r²SCAN": -0.714, "PBEsol": -0.601, "RPBE": -0.688}, {"member": "Ru, with B (between the sites) and N (between the sites)", "note": "r²SCAN's are 2.49 Å apart. Its own record lists doubts.", "r²SCAN": -0.31, "PBEsol": -0.299, "RPBE": -0.281}], "agreement": {"margin": 0.02, "all methods": {"on_each_member's_sign": {"agree": 4, "disagree": 0}, "on_each_pair's_order": {"agree": 6, "disagree": 0}}, "PBEsol against r²SCAN": {"on_each_member's_sign": {"agree": 4, "disagree": 0}, "on_each_pair's_order": {"agree": 6, "disagree": 0}, "mean_difference": 0.0365, "mean_absolute_difference_as_percent_of_the_mean_size": 15.1, "mean_absolute_difference_in_changes_between_members_as_percent_of_their_mean_size": 18.2}, "RPBE against r²SCAN": {"on_each_member's_sign": {"agree": 4, "disagree": 0}, "on_each_pair's_order": {"agree": 6, "disagree": 0}, "mean_difference": 0.0612, "mean_absolute_difference_as_percent_of_the_mean_size": 16.8, "mean_absolute_difference_in_changes_between_members_as_percent_of_their_mean_size": 22.5}}}]}